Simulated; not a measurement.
{"formula": "RbAcTa2O7", "space_group": "P4/mmm", "property": "relaxed structure and formation energy", "method": {"name": "r²SCAN", "program": "dft", "known_error": "On oxides and halides in our tests, it missed measured formation enthalpies by 0.07 eV per atom and volumes by 1% on average."}, "notes": ["A learned potential took the relaxation's first steps, and DFT finished it. No distortion of lower symmetry was looked for, except any that an order of spins or orbitals brings, so the crystal may be unstable against one.", "The values with spin–orbit coupling rest on a further run, with no atom moved. All the others leave it out.", "The hull is built from a list of measured and predicted phases of these elements, in the same method. Most of those were relaxed by a learned potential and then loosely by DFT, which in a few left the potential's cell as it was.", "In our tests the cohesive energies of 22 transition metals missed by 0.4 eV per atom on average, and a compound carries its elements' errors in proportion.", "A label such as O1 counts that element's sites, in the structure's order.", "The formation energy is relative to bcc Rb, fcc Ac, bcc Ta and O₂ molecules.", "Our list of phases has no other structure of this formula, so none was compared.", "Actinium has no stable isotope, so this crystal is radioactive.", "The gap in r²SCAN is typically 20 to 30% too narrow, by our tests."], "values": {"formation_energy_eV_per_atom": -3.218, "energy_above_hull_meV_per_atom": 6, "cohesive_energy_eV_per_atom": 6.86, "band_gap_eV": 2.87, "gap_is_direct": false, "least_direct_gap_eV": 3.1, "density_g_per_cm3": 7.58, "volume_Å3_per_atom": 15.66, "magnetic_order": "none", "formation_energy_with_spin_orbit_eV_per_atom": -3.213, "band_gap_with_spin_orbit_eV": 2.78, "least_direct_gap_with_spin_orbit_eV": 2.96, "dimensions_of_bonding": 3, "is_polar": false, "nearest_neighbours_Å": {"Ta–O": 1.78, "Ac–O": 2.75, "Rb–O": 3.15}, "neighbours": {"Rb": "8 O at 3.15 Å [distorted RbO₈ cube]", "Ac": "12 O (8 at 2.75 and 4 at 2.76 Å) [AcO₁₂ cuboctahedron]", "Ta": "6 O (1 at 1.78, 4 at 1.99 and 1 at 2.36 Å) [TaO₆ octahedron, uneven bonds, angles 78 to 102°]", "O1": "2 Ta at 2.36 Å (180° apart) and 4 Ac at 2.76 Å", "O2": "1 Ta at 1.78 Å and 4 Rb at 3.15 Å", "O3": "2 Ta at 1.99 Å (156° apart) and 2 Ac at 2.75 Å"}, "shortest_distances_of_other_pairs_Å": {"Ac–Ta": 3.63, "Rb–Rb": 3.9, "Ac–Ac": 3.9, "Ta–Ta": 3.9}, "lowest_mixture_of_other_formulas": [{"formula": "AcTaO4", "space_group": "Cmc2_1", "share_of_atoms": 0.545, "formation_energy_eV_per_atom": -3.532, "structure_is_by_analogy": true}, {"formula": "RbTaO3", "space_group": "C2/m", "share_of_atoms": 0.455, "formation_energy_eV_per_atom": -2.854, "structure_is_from": "the Materials Project"}], "energy_above_that_mixture_meV_per_atom": 6}, "structure": {"cell": {"a": 3.898, "c": 11.342}, "sites": [["Rb", "1a", 0, 0, 0], ["Ac", "1b", 0, 0, 0.5], ["Ta", "2h", 0.5, 0.5, 0.2918], ["O", "1d", 0.5, 0.5, 0.5], ["O", "2h", 0.5, 0.5, 0.1351], ["O", "4i", 0, 0.5, 0.3286]], "relaxed_in": "r²SCAN", "before_relaxation": {"source": "a calculated one from the Alexandria database", "space_group": "P4/mmm", "cell": {"a": 3.931, "c": 11.495}, "sites": [["Rb", "1a", 0, 0, 0], ["Ac", "1b", 0, 0, 0.5], ["Ta", "2h", 0.5, 0.5, 0.2941], ["O", "1d", 0.5, 0.5, 0.5], ["O", "2h", 0.5, 0.5, 0.1376], ["O", "4i", 0, 0.5, 0.3305]]}}, "notes_on_the_results": {"notes": ["Through its 12 O, Ac shares faces with 4 Ac and 8 Ta, and corners with 4 Ac. Through its 6 O, Ta shares faces with 4 Ac, and corners with 5 Ta (Ta–O–Ta 156 to 180°). That count leaves out Rb.", "The relaxed crystal is itself among the listed phases, one from Alexandria.", "No moments survive from a start with parallel spins.", "The band gap is indirect, from M to Γ. The least direct gap lies at Γ."]}, "run_times": {"relaxation_and_ground_state": ["r²SCAN single point, 3 runs (11 atoms): from 6 s (32 k-points) to 29 s (50 k-points, spin-polarised) on 4 vCPUs (Intel Xeon), summing to 52 s.", "r²SCAN relaxation (11 atoms, 50 k-points, 8 steps): 60 s on 4 vCPUs (Intel Xeon).", "r²SCAN single point with band energies, 2 runs (11 atoms, 50 k-points): 6 s (bands at 12 k-points) and 14 s (bands at 44 k-points) on 4 vCPUs.", "r²SCAN+SOC single point with band energies (11 atoms, 32 k-points, bands at 10 k-points): 57 s on 4 vCPUs (Intel Xeon).", "Together these used 13 vCPU-minutes."]}}